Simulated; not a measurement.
{"formula": "Ba2Pd6GeSb", "space_group": "C2/m", "property": "plasma frequency and Fermi velocity", "method": {"name": "r²SCAN", "program": "The DFT code and BoltzTraP2 26.3.1", "known_error": "In our tests on 28 metals, its plasma frequencies missed the measured ones by 13% in the median and were mostly too high, most of all in the magnets Fe and FeSn, at 1.7 and 2.6 times the measured."}, "notes": ["BoltzTraP2 interpolated the bands from 690 irreducible k-points. The sums over the Fermi surface are at 300 K, without spin–orbit coupling. The plasma frequency is Drude's, unscreened. All electrons are taken to have one mean free path λ, which isn't calculated. Correlations that make electrons heavier are left out."], "structure": {"cell": {"a": 12.301, "b": 5.793, "c": 8.359, "beta": 129.49}, "sites": [["Ba", "4i", 0.2534, 0, 0.7076], ["Pd", "4i", 0.2458, 0, 0.1239], ["Pd", "8j", 0.0315, 0.2438, 0.7888], ["Ge", "2a", 0, 0, 0], ["Sb", "2d", 0, 0.5, 0.5]], "relaxed_in": "r²SCAN", "starting_structure": "a calculated one from the Alexandria database"}, "values": {"plasma_frequency_eV": 2.76, "rms_fermi_velocity_1e5_m_per_s": 4.05, "resistivity_times_mean_free_path_1e-16_ohm_m2": 28.4, "lowest_plasma_frequency_eV": 2.18, "highest_plasma_frequency_eV": 3.06, "resistivity_times_mean_free_path_along_best_axis_1e-16_ohm_m2": 24.4, "resistivity_times_mean_free_path_along_worst_axis_1e-16_ohm_m2": 41.0}, "ground_state": {"method": "r²SCAN", "program": "dft", "energy_above_hull_meV_per_atom": 33, "magnetic_order": "none"}, "notes_on_the_results": {"notes": ["The plasma frequency is 3.06 eV at 11° from the normal to the ab plane, 2.96 along b and 2.18 at 11° from a, with a root mean square of 2.76. On their own k-mesh, these sums have 0.41 states per eV and atom at the Fermi level.", "The resistivity times λ is 24.4 × 10⁻¹⁶ Ω m² along b, 24.9 at 13° from the normal to the ab plane and 41.0 at 13° from a, with a harmonic mean of 28.4."]}, "run_times": {"this_property": ["r²SCAN single point with band energies, 5 runs (10 atoms, 200 k-points): from 17 s (bands at 95 k-points) to 29 s (bands at 280 k-points) on 16 vCPUs (AMD EPYC), summing to 2.1 min.", "BoltzTraP2, band interpolation and Boltzmann transport, 3 runs (10 atoms, 3 bands): from 3 s (95 irreducible k-points) to 4 s (690 irreducible k-points) on 4 vCPUs (AMD EPYC), summing to 11 s.", "Together these used 35 vCPU-minutes."]}}